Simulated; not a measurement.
{"formula": "Gd2Cu(SeO3)4", "space_group": "P2_1/c", "property": "refractive index and optical absorption", "method": {"name": "r²SCAN by independent particles, moved to HSE06's gap, without excitons, local fields, phonons or spin–orbit coupling", "program": "dft", "known_error": "We have no test on magnets, and in our tests on 54 other crystals with direct gaps over 1.2 eV, it missed the refractive index measured below the gap by 3% on average."}, "notes": ["In a magnet one shift for all transitions is crude, and those within an ion's own shell, which colour many such crystals, are missing. r²SCAN misplaces the f levels of Gd, so the transitions from or to them are unreliable.", "The onsets share the error of HSE06's gap. In our tests on 44 magnetic insulators of 3d metals, HSE06 missed the measured gap, mostly an edge of absorption, by 0.7 eV on average, and was usually too wide.", "Coordinates of k are in the reciprocal axes of the conventional cell.", "The remaining notes are on the crystal's structure and ground state.", "r²SCAN can choose the wrong magnetic order, or give one to a crystal that really has none."], "caution": "The crystal's structure or ground state is in some doubt; see the notes after the results.", "values": {"refractive_index_at_long_wavelengths": 1.86, "electronic_permittivity": 3.48, "refractive_index_at_589_nm": 1.9, "refractive_index_at_589_nm_by_polarisation": {"nearly perpendicular to the bc plane": 1.87, "along b": 1.88, "at 3° from c": 1.94}, "birefringence_at_long_wavelengths": 0.067, "birefringence_at_589_nm": 0.073, "abbe_number": 38, "onset_of_direct_absorption_at_1_per_μm_eV": 4.14, "onset_above_band_gap_eV": 0.28, "onset_of_direct_absorption_at_10_per_μm_eV": 5.65, "direct_absorption_at_589_nm_per_μm": 0, "efficiency_of_an_ideal_solar_cell_0.5_μm_thick_by_direct_absorption_percent": 0.0}, "structure": {"cell": {"a": 10.559, "b": 6.918, "c": 8.16, "beta": 110.34}, "sites": [["Gd", "4e", 0.4172, 0.1623, 0.264], ["Cu", "2a", 0, 0, 0], ["Se", "4e", 0.1372, 0.1651, 0.38], ["Se", "4e", 0.3123, 0.6766, 0.3642], ["O", "4e", 0.0562, 0.1186, 0.8256], ["O", "4e", 0.1542, 0.1126, 0.1816], ["O", "4e", 0.3023, 0.2241, 0.4728], ["O", "4e", 0.3435, 0.6136, 0.5733], ["O", "4e", 0.3913, 0.5078, 0.2796], ["O", "4e", 0.4384, 0.6512, 0.9096]], "relaxed_in": "r²SCAN", "starting_structure": "a measured one from the Crystallography Open Database"}, "ground_state": {"method": "r²SCAN", "program": "dft", "energy_above_hull_meV_per_atom": 0, "magnetic_order": "ferrimagnetic", "kind_of_order_is_decided_in_this_method": false}, "notes_on_the_results": {"notes": ["Every transition is moved up by 1.73 eV, which makes the least direct gap 3.92 eV, as in HSE06. The band gap in HSE06 is 3.86 eV, and without a phonon or the flip of a spin nothing is absorbed between the two.", "The transition across r²SCAN's least direct gap, at the zone-boundary point k = (0.5, 0, 0), is forbidden or nearly so: its Kane energy 2|p|²/m is under 0.01 eV. The first transition at that point whose mean Kane energy is 1 eV or more lies 2.76 eV higher.", "The polarisations' onsets lie close together: their spread, from where one reaches 1 per μm to where all do, is 0.05 eV.", "Up to 11 eV, the mean ε₂, smoothed by 0.1 eV, has a peak of 0.46 at 4.6 eV.", "The remaining notes are on the crystal's structure and ground state.", "The magnetic order is undecided, since the lowest states are too close to rank with confidence.", "Without a U, the gap in r²SCAN of a compound with moments on an open d shell can be several times too narrow."]}, "run_times": {"this_property": ["HSE06 single point with band energies (38 atoms, 18 k-points, bands at 6 k-points, spin-polarised): 63 s on 32 vCPUs (AMD EPYC).", "r²SCAN single point with independent-particle optics (38 atoms, 72 k-points, 36-point k-mesh for the optics, 370 bands, k·p interpolation between the k-points, spin-polarised): 2.4 min on 16 vCPUs (AMD EPYC).", "r²SCAN single point with independent-particle optics (38 atoms, 72 k-points, 1 k-point for the optics, 103 empty bands, spin-polarised): 3.0 min on 16 vCPUs (AMD EPYC).", "Together these used 2.0 vCPU-hours."]}}